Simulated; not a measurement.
{"formula": "Ba5IrAg", "space_group": "C2/c", "property": "relaxed structure and formation energy", "method": {"name": "r²SCAN", "program": "our DFT code", "known_error": "On alloys and other crystals with few anions or none in our tests, it missed measured formation enthalpies by 0.05 eV per atom and volumes by 1.5% on average. Its competing phases and elements may have used any of our builds. Put on one zero, their energies agreed within 0.13 meV per atom in nine of ten, but about one magnetic run in fifty ended in another state."}, "notes": ["A learned potential took the relaxation's first steps, and DFT finished it. No distortion of lower symmetry was looked for, except any that an order of spins or orbitals brings, so the crystal may be unstable against one.", "The values with spin–orbit coupling rest on a further run, with no atom moved. All the others leave it out. In our tests on six compounds, our DFT code and VASP differed by 0.01 eV per atom on average in the coupling's effect on the formation energy.", "The hull is built from a list of measured and predicted phases of these elements, in the same method. Most of those were relaxed by a learned potential and then loosely by DFT, which in a few left the potential's cell as it was.", "In our tests the cohesive energies of 22 transition metals missed by 0.4 eV per atom on average, and a compound carries its elements' errors in proportion.", "The states at the Fermi level are averaged over about 0.1 eV.", "A label such as Ba1 counts that element's sites, in the structure's order.", "The formation energy is relative to bcc Ba, fcc Ir and fcc Ag.", "Our list of phases has no other structure of this formula, so none was compared."], "structure": {"cell": {"a": 13.842, "b": 9.754, "c": 11.592, "beta": 113.89}, "sites": [["Ba", "4e", 0, 0.0883, 0.25], ["Ba", "8f", 0.0458, 0.2974, 0.9677], ["Ba", "8f", 0.2346, 0.063, 0.6351], ["Ir", "4a", 0, 0, 0], ["Ag", "4e", 0, 0.436, 0.25]], "relaxed_in": "r²SCAN", "before_relaxation": {"source": "a calculated one from the Alexandria database", "space_group": "C2/c", "cell": {"a": 13.894, "b": 9.78, "c": 11.688, "beta": 113.4}, "sites": [["Ba", "4e", 0, 0.0916, 0.25], ["Ba", "8f", 0.0552, 0.2975, 0.9685], ["Ba", "8f", 0.233, 0.074, 0.6381], ["Ir", "4a", 0, 0, 0], ["Ag", "4e", 0, 0.4382, 0.25]]}}, "values": {"formation_energy_eV_per_atom": -0.18, "energy_above_hull_meV_per_atom": 47, "cohesive_energy_eV_per_atom": 3.06, "band_gap_eV": 0.0, "states_at_fermi_level_per_eV_per_atom": 0.62, "unenhanced_sommerfeld_coefficient_mJ_per_K2_per_mol_of_atoms": 1.46, "density_g_per_cm3": 4.58, "volume_Å3_per_atom": 51.11, "magnetic_order": "none", "formation_energy_with_spin_orbit_eV_per_atom": -0.161, "band_gap_with_spin_orbit_eV": 0.0, "states_at_fermi_level_with_spin_orbit_per_eV_per_atom": 0.62, "dimensions_of_bonding": 3, "is_polar": false, "nearest_neighbours_Å": {"Ba–Ir": 3.02, "Ba–Ag": 3.36}, "neighbours": {"Ba1": "2 Ir at 3.02 Å (147° apart) and 1 Ag at 3.39 Å", "Ba2": "1 Ir at 3.02 Å and 2 Ag at 3.50 and 3.82 Å", "Ba3": "1 Ir at 3.04 Å and 1 Ag at 3.36 Å (Ir–Ba–Ag 166°)", "Ir": "6 Ba (4 at 3.02 and 2 at 3.04 Å) [octahedron, angles 86 to 94°]", "Ag": "7 Ba at 3.36 to 3.82 Å [distorted pentagonal bipyramid]"}, "lowest_mixture_of_other_formulas": [{"formula": "Ba4Ir", "space_group": "Cmmm", "share_of_atoms": 0.714, "formation_energy_eV_per_atom": -0.211, "structure_is_from": "OQMD"}, {"formula": "BaAg", "space_group": "Pnma", "share_of_atoms": 0.286, "formation_energy_eV_per_atom": -0.267, "structure_is_from": "the Materials Project"}], "energy_above_that_mixture_meV_per_atom": 47}, "notes_on_the_results": {"notes": ["No moments survive from a start with parallel spins."]}, "run_times": {"relaxation_and_ground_state": ["The learned potential PET-MAD, first guess at the structure, which DFT may not use (14 atoms): 11 s on 4 vCPUs (AMD EPYC).", "Our DFT code, r²SCAN single point, 2 runs (14 atoms): 39 s (48 k-points, light settings) and 92 s (16 k-points, spin-polarised) on 4 vCPUs (Intel Xeon).", "Our DFT code, r²SCAN single point (14 atoms, 48 k-points, spin-polarised, light settings): 39 s on 16 vCPUs (Intel Xeon).", "Our DFT code, r²SCAN relaxation, 2 runs (14 atoms): 46 s (64 k-points, 6 steps) and 48 s (144 k-points, 2 steps) on 16 vCPUs (Intel Xeon).", "Our DFT code, r²SCAN single point with band energies (14 atoms, 75 k-points, bands at 106 k-points): 23 s on 16 vCPUs (AMD EPYC).", "Our DFT code, r²SCAN single point with density of states (14 atoms, 30 k-points, 240-point k-mesh for the density of states): 41 s on 16 vCPUs (Intel Xeon).", "Our DFT code, r²SCAN+SOC single point with density of states (14 atoms, 30 k-points, 240-point k-mesh for the density of states): 45 s on 16 vCPUs (AMD EPYC).", "Together these used 74 vCPU-minutes."]}}